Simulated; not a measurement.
{"formula": "Sr6GaN5", "space_group": "P6_3/mcm", "property": "Seebeck coefficient against doping and temperature", "of": {"carriers": "holes"}, "method": {"name": "Boltzmann equation at a constant relaxation time, on r²SCAN's bands with spin–orbit coupling", "program": "The DFT code and BoltzTraP2 26.3.1", "known_error": "In our tests on 18 doped crystals with gaps under 1 eV in r²SCAN, it missed 76 measured coefficients by 24 μV/K in the median, and nine in ten by under 100. Our checks add no k-points between the lines that a note describes, so a value can occasionally be off by several times what they show, above all where many bands cross near an edge, as in a supercell."}, "notes": ["The undoped values hang on the gap, and the coefficient above all on the assumption that electrons and holes have the same relaxation time. At 300 K they hold only for a perfect crystal, since a real one's defects can outnumber so few carriers.", "Each mass is that of one parabolic band with as many holes and the same conductivity or Seebeck coefficient. Those are of the holes alone, and count the undoped crystal's own among them.", "The values without an axis are for grains of all orientations side by side.", "While one sign of carrier conducts, the coefficient depends on how the relaxation time changes with energy, and not on its length. The second set of values has scattering in proportion to the density of states, which in doped crystals missed measurements by more, nearly always falling short, and sometimes had the wrong sign.", "Doping only moves the Fermi level in the static crystal's bands, which is crude at 10²¹ per cm³. Phonon drag and polarons are left out, and whether the crystal can be so doped or so heated isn't calculated."], "caution": "Some of these results are doubtful; see the notes after them.", "values": {"net_doping_per_cm3": [1e+18, 1e+19, 1e+20, 1e+21], "seebeck_coefficient_microvolt_per_K": {"300 K": [604, 407, 218, 74], "600 K": [-159, 474, 314, 138], "900 K": [-304, -222, 320, 191]}, "seebeck_coefficient_with_scattering_by_density_of_states_microvolt_per_K": {"300 K": [541, 344, 155, 5], "600 K": [-508, -14, 234, 60], "900 K": [-302, -353, -216, 96]}, "seebeck_coefficient_by_axis_microvolt_per_K": {"a": {"300 K": [607, 410, 221, 82], "600 K": [-108, 483, 317, 138], "900 K": [-290, -190, 326, 185]}, "c": {"300 K": [597, 399, 208, 46], "600 K": [-264, 450, 305, 137], "900 K": [-327, -280, 303, 209]}}, "conductivity_over_relaxation_time_1e18_per_ohm_m_s": {"300 K": [0.0099, 0.099, 0.94, 6.4], "600 K": [0.022, 0.062, 0.58, 4.4], "900 K": [0.38, 0.23, 0.39, 3.0]}, "conductivity_over_relaxation_time_by_axis_1e18_per_ohm_m_s": {"a": {"300 K": [0.011, 0.11, 1.0, 7.4], "600 K": [0.022, 0.07, 0.66, 5.1], "900 K": [0.36, 0.22, 0.43, 3.4]}, "c": {"300 K": [0.0082, 0.081, 0.77, 4.3], "600 K": [0.021, 0.048, 0.44, 3.1], "900 K": [0.42, 0.24, 0.3, 2.3]}}, "undoped_seebeck_coefficient_microvolt_per_K": {"300 K": -722, "600 K": -413, "900 K": -305}, "undoped_seebeck_coefficient_with_scattering_by_density_of_states_microvolt_per_K": {"300 K": -900, "600 K": -452, "900 K": -295}, "undoped_seebeck_coefficient_by_axis_microvolt_per_K": {"a": {"300 K": -692, "600 K": -395, "900 K": -293}, "c": {"300 K": -776, "600 K": -445, "900 K": -326}}, "undoped_conductivity_over_relaxation_time_1e18_per_ohm_m_s": {"300 K": 7.6e-05, "600 K": 0.039, "900 K": 0.41}, "undoped_conductivity_over_relaxation_time_by_axis_1e18_per_ohm_m_s": {"a": {"300 K": 7.4e-05, "600 K": 0.037, "900 K": 0.39}, "c": {"300 K": 8.1e-05, "600 K": 0.041, "900 K": 0.46}}, "undoped_carriers_of_each_sign_per_cm3": {"300 K": 850000000000000.0, "600 K": 4.8e+17, "900 K": 5.7e+18}, "fermi_level_below_the_valence_band_top_eV": {"300 K": [-0.12, -0.06, 0.01, 0.11], "600 K": [-0.3, -0.19, -0.07, 0.07], "900 K": [-0.4, -0.34, -0.18, 0.01]}, "conductivity_mass_in_electron_masses": {"300 K": [2.8, 2.9, 3.0, 4.4], "600 K": [4.6, 4.7, 4.8, 6.4], "900 K": [7.6, 7.6, 7.8, 9.3]}, "seebeck_mass_in_electron_masses": {"300 K": [2.4, 2.4, 2.4, 2.5], "600 K": [2.6, 2.6, 2.6, 2.7], "900 K": [2.9, 2.9, 2.9, 3.0]}, "highest_power_factor_over_relaxation_time_1e10_W_per_m_K2_s": {"300 K": 5.0, "600 K": 8.9, "900 K": 11}, "doping_at_that_power_factor_per_cm3": {"300 K": 3e+20, "600 K": 6e+20, "900 K": 1e+21}, "seebeck_coefficient_at_that_power_factor_microvolt_per_K": {"300 K": 151, "600 K": 178, "900 K": 191}, "gap_of_these_bands_eV": 0.53}, "structure": {"cell": {"a": 6.671, "c": 12.989}, "sites": [["Sr", "12k", 0.4077, 0, 0.1241], ["Ga", "2a", 0, 0, 0.25], ["N", "4d", "1/3", "2/3", 0], ["N", "6g", 0.7161, 0, 0.25]], "relaxed_in": "r²SCAN", "starting_structure": "a measured one from the Crystallography Open Database"}, "ground_state": {"method": "r²SCAN", "program": "dft", "energy_above_hull_meV_per_atom": 0, "magnetic_order": "none"}, "notes_on_the_results": {"notes": ["The undoped crystal's own electrons and holes change the coefficient by 10 μV/K or more up to 10¹⁹ per cm³ at 600 K and up to 10²⁰ at 900 K, and the second set's often at heavier doping and lower temperature too. Those values, of which some even have their sign reversed, hang on the gap, and on giving electrons and holes the same relaxation time. r²SCAN usually makes a gap too narrow. HSE06 gives these bands a gap of 1.17 eV.", "The bands have a gap of 0.53 eV, against a gap of 0.53 eV without spin–orbit coupling.", "The sums count the calculated bands' states within 1.2 eV of the band edges, with BoltzTraP2's limit on the Fermi function's argument (fd._FD_XMAX) set to 60. For the second set, our script finds the mean squared velocity at each energy in bins of 0.005 meV, on up to eight randomly shifted k-meshes.", "BoltzTraP2 interpolated the bands from 105 k-points that symmetry leaves distinct, and misses further points near the edges by about 1 meV. The crystal's lattice planes lie up to 13.0 Å apart, so each k-point near a band edge was put on a line of 12 across the zone, at right angles to those planes. As a check, the sums were repeated with lines of half as many, and with a Fourier series that is smoother from one line to the next, each time with other random shifts. That changes the given tables of Seebeck coefficients and conductivities by 5% or less, with a coefficient's size taken as at least 86 μV/K and at most 500.", "The highest power factor is sought among the dopings of 10¹⁷ to 10²¹ per cm³ that give the coefficient the carriers' own sign, and leave the Fermi level within 0.5 eV of the gap. At 900 K it is still rising at one of those limits.", "The remaining notes are on the crystal's structure and ground state.", "At its size, the gap in r²SCAN is typically 20 to 40% too narrow, by our tests, and can be under half the real one."]}, "run_times": {"this_property": ["r²SCAN+SOC single point with band energies, 3 runs (24 atoms, 75 k-points): from 28 s (bands at 13 k-points) to 53 s (bands at 33 k-points) on 16 vCPUs (AMD EPYC), summing to 1.9 min.", "r²SCAN+SOC single point with band energies (24 atoms, 75 k-points, bands at 71 k-points): 86 s on 16 vCPUs (Intel Xeon).", "BoltzTraP2, band interpolation and Boltzmann transport, 3 runs (24 atoms, 22 bands): from 17 s (78 irreducible k-points) to 20 s (105 irreducible k-points) on 4 vCPUs (AMD EPYC), summing to 55 s.", "Together these used 56 vCPU-minutes."]}}